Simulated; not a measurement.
{"formula": "Cs5Cd2Tl11", "space_group": "Amm2", "property": "relaxed structure and formation energy", "method": {"name": "r²SCAN", "program": "our DFT code", "known_error": "On alloys and other crystals with few anions or none in our tests, it missed measured formation enthalpies by 0.05 eV per atom and volumes by 1.5% on average. Its competing phases and elements may have used any of our builds. Put on one zero, their energies agreed within 0.13 meV per atom in nine of ten, but about one magnetic run in fifty ended in another state."}, "notes": ["A learned potential took the relaxation's first steps, and DFT finished it. No distortion of lower symmetry was looked for, except any that an order of spins or orbitals brings, so the crystal may be unstable against one.", "The values with spin–orbit coupling rest on a further run, with no atom moved. All the others leave it out. In our tests on six compounds, our DFT code and VASP differed by 0.01 eV per atom on average in the coupling's effect on the formation energy.", "The hull is built from a list of measured and predicted phases of these elements, in the same method. Most of those were relaxed by a learned potential and then loosely by DFT, which in a few left the potential's cell as it was.", "Without spin–orbit coupling, which lowers free atoms of Tl, Pb, Bi and Po, the cohesive energy is too high.", "The states at the Fermi level are averaged over about 0.1 eV.", "A label such as Cs1 counts that element's sites, in the structure's order.", "The formation energy is relative to bcc Cs, hcp Cd and hcp Tl.", "Our list of phases has no other structure of this formula, so none was compared."], "structure": {"cell": {"a": 5.723, "b": 18.333, "c": 13.432}, "sites": [["Cs", "2a", 0, 0, 0], ["Cs", "4d", 0, 0.1904, 0.2147], ["Cs", "4e", 0.5, 0.1913, 0.925], ["Cd", "4c", 0.2501, 0, 0.5698], ["Tl", "2a", 0, 0, 0.3518], ["Tl", "2b", 0.5, 0, 0.205], ["Tl", "2b", 0.5, 0, 0.7904], ["Tl", "4d", 0, 0.0958, 0.7417], ["Tl", "4d", 0, 0.155, 0.5003], ["Tl", "4e", 0.5, 0.0993, 0.3936], ["Tl", "4e", 0.5, 0.1533, 0.6353]], "relaxed_in": "r²SCAN", "before_relaxation": {"source": "a calculated one from the Materials Project", "space_group": "Amm2", "cell": {"a": 5.673, "b": 18.435, "c": 13.485}, "sites": [["Cs", "2a", 0, 0, 0], ["Cs", "4d", 0, 0.1908, 0.2155], ["Cs", "4e", 0.5, 0.1914, 0.928], ["Cd", "4c", 0.2505, 0, 0.5704], ["Tl", "2a", 0, 0, 0.3522], ["Tl", "2b", 0.5, 0, 0.2041], ["Tl", "2b", 0.5, 0, 0.791], ["Tl", "4d", 0, 0.0963, 0.7426], ["Tl", "4d", 0, 0.1547, 0.5011], ["Tl", "4e", 0.5, 0.0995, 0.3926], ["Tl", "4e", 0.5, 0.1536, 0.6373]]}}, "values": {"formation_energy_eV_per_atom": -0.183, "energy_above_hull_meV_per_atom": 0, "cohesive_energy_eV_per_atom": 1.76, "band_gap_eV": 0.0, "states_at_fermi_level_per_eV_per_atom": 0.25, "unenhanced_sommerfeld_coefficient_mJ_per_K2_per_mol_of_atoms": 0.59, "density_g_per_cm3": 7.39, "volume_Å3_per_atom": 39.14, "magnetic_order": "none", "formation_energy_with_spin_orbit_eV_per_atom": -0.21, "band_gap_with_spin_orbit_eV": 0.0, "states_at_fermi_level_with_spin_orbit_per_eV_per_atom": 0.21, "dimensions_of_bonding": 3, "is_polar": true, "nearest_neighbours_Å": {"Cd–Cd": 2.86, "Tl–Tl": 3.12, "Cd–Tl": 3.23, "Cs–Tl": 3.86}, "neighbours": {"Cs1": "6 Tl (2 at 3.89, 2 at 3.97 and 2 at 4.01 Å) and 6 Cs (2 at 4.53 and 4 at 4.64 Å)", "Cs2": "10 Tl at 3.89 to 4.52 Å and 5 Cs (1 at 4.53, 2 at 4.57 and 2 at 4.83 Å)", "Cs3": "8 Tl at 3.86 to 4.16 Å and 6 Cs (2 at 4.57, 2 at 4.64 and 2 at 4.83 Å)", "Cd": "2 Cd at 2.86 Å (180° apart) and 10 Tl at 3.23 to 3.32 Å [icosahedron]", "Tl1": "2 Cd at 3.26 Å, 8 Tl (4 at 3.44, 2 at 3.47 and 2 at 3.48 Å) and 2 Cs at 3.95 Å", "Tl2": "4 Tl (2 at 3.12 and 2 at 3.48 Å) and 6 Cs (2 at 3.97 and 4 at 4.52 Å)", "Tl3, Tl4, Tl5 and Tl7": "2 Cd at 3.23 to 3.32 Å, 6 Tl at 3.36 to 3.51 Å and 4 Cs at 3.89 to 4.19 Å [icosahedron]", "Tl6": "7 Tl at 3.12 to 3.64 Å, 2 Cd at 3.31 Å and 3 Cs (1 at 3.86 and 2 at 4.09 Å) [icosahedron]"}, "lowest_mixture_of_other_formulas": [{"formula": "Cs5Tl9", "space_group": "P-62m", "share_of_atoms": 0.593, "formation_energy_eV_per_atom": -0.195, "structure_is_by_analogy": true}, {"formula": "CsTl4", "space_group": "I4/mmm", "share_of_atoms": 0.287, "formation_energy_eV_per_atom": -0.121, "structure_is_from": "Alexandria"}, {"formula": "CsCd13", "space_group": "Fm-3c", "share_of_atoms": 0.12, "formation_energy_eV_per_atom": -0.087, "structure_is_from": "the Materials Project"}], "energy_above_that_mixture_meV_per_atom": -22}, "notes_on_the_results": {"notes": ["The relaxed crystal is itself among the listed phases, one from the Materials Project, and the Materials Project or the COD lists a sample in its space group.", "No moments survive from a start with parallel spins.", "It has no gap, as the valence and conduction bands overlap, by at least 0.32 eV.", "With spin–orbit coupling it has no gap, as the valence and conduction bands overlap by at least 0.12 eV. Without it there is none, as they overlap by at least 0.32 eV. The two overlaps come from different k-points, so a change in them needn't all be the coupling's."]}, "run_times": {"relaxation_and_ground_state": ["Our DFT code, r²SCAN single point, 2 runs (18 atoms): 28 s (54 k-points, light settings) and 38 s (16 k-points, spin-polarised) on 4 vCPUs (AMD EPYC).", "Our DFT code, r²SCAN single point (18 atoms, 54 k-points, spin-polarised, light settings): 22 s on 16 vCPUs (AMD EPYC).", "Our DFT code, r²SCAN relaxation, 2 runs (18 atoms): 42 s (72 k-points, 6 steps) and 54 s (144 k-points, 5 steps) on 16 vCPUs (AMD EPYC).", "Our DFT code, r²SCAN single point with band energies, 3 runs (18 atoms, 72 k-points): from 25 s (bands at 22 k-points) to 45 s (bands at 85 k-points) on 16 vCPUs (AMD EPYC), summing to 99 s.", "Our DFT code, r²SCAN single point with density of states (18 atoms, 45 k-points, 360-point k-mesh for the density of states): 30 s on 16 vCPUs (AMD EPYC).", "Our DFT code, r²SCAN+SOC single point with density of states (18 atoms, 45 k-points, 360-point k-mesh for the density of states): 1.7 min on 16 vCPUs (AMD EPYC).", "Our DFT code, r²SCAN+SOC single point with band energies (18 atoms, 45 k-points, bands at 14 k-points): 45 s on 16 vCPUs (AMD EPYC).", "Together these used 1.8 vCPU-hours."]}}